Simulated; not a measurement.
{"formula": "Ag2In2TeSe3", "space_group": "C2", "property": "point defect", "of": {"defect": "N on Se's site", "site": ["Se", "2b", 0, 0.7603, 0.5]}, "method": {"name": "HSE06 supercell at one k-point, with the atoms held where r²SCAN+rVV10 left them after a search in PBEsol, and corrected for its size", "program": "VASP 6.6.1, with our DFT code for the band gap and the permittivities, and pydefect 0.10.1 for the correction"}, "notes": ["Charges from +1 to −1 were calculated, in a supercell of 48 atoms whose images lie 11.5 Å apart. There, at one mean-value k-point, away from Γ, VASP relaxed eleven defect structures with PBEsol, and then, with r²SCAN+rVV10, the best at each charge that the defect held. A relaxation stops, often at its first step in the second functional, once it is predicted to gain under 4 meV more in the first or 8 meV in the second, and that gain is counted. One that runs out of steps may have up to 50 meV left. The size correction (after Kumagai and Oba) uses a static permittivity of 10.2 to 10.9 by axis, from our DFT code's perturbation theory with r²SCAN. That functional gives this crystal a direct gap of only 0.44 eV, so the permittivity is a rough one, from a coarse k-mesh that avoids the points of high symmetry. Of two sites it is on the one that is lowest at a charge of −1, by 0.07 eV in PBEsol. Its other charges were started only there, and on another site its levels may differ.", "Only the nearest neighbours are listed, so longer bonds may be left out.", "A shallow level's depth isn't the hybrid's own, since the model takes its mass and permittivity from the study in r²SCAN.", "The remaining notes are on the crystal's structure and ground state.", "r²SCAN+rVV10 puts Cu's and Ag's filled d levels too high, so such a compound's gap is typically 0.6 to 1.1 eV too narrow, and can close."], "caution": "Some of these results are doubtful; see the notes after them.", "values": {"host_band_gap_eV": 0.93, "stable_charges": [0, -1], "transition_levels": [{"charges": "0/-1", "above_valence_band_eV": 0.05, "below_conduction_band_eV": 0.88, "kind": "shallow acceptor"}]}, "structure": {"cell": {"a": 13.485, "b": 6.165, "c": 6.248, "beta": 116.81}, "sites": [["Ag", "4c", 0.1331, 0, 0.8679], ["In", "4c", 0.1272, 0.5196, 0.3848], ["Te", "2a", 0, 0.2526, 0], ["Se", "2b", 0, 0.7603, 0.5], ["Se", "4c", 0.2507, 0.2659, 0.7412]], "relaxed_in": "r²SCAN+rVV10", "starting_structure": "a calculated one from the Open Quantum Materials Database"}, "ground_state": {"method": "r²SCAN+rVV10", "program": "our DFT code", "energy_above_hull_meV_per_atom": 8, "magnetic_order": "none"}, "notes_on_the_results": {"notes": ["VASP then ran HSE06 on two of the defect's structures and on the perfect cell, with the atoms held. Those are the states that were stable in r²SCAN or might become so, and the hybrid hasn't tested any other charge. The valence-band top is the perfect cell's highest level, moved by r²SCAN's step from its k-point to the true top, and the gap of 0.9 eV is HSE06's by our DFT code. These values leave out spin–orbit coupling, which narrows the ground state's gap by 0.08 eV.", "As the Fermi level rises through the gap, the defect's charge goes from 0 to −1. (0/−1) is shallow: no deeper state of its hole was found, and a hydrogen-like model with a calculated band mass of 0.39 free-electron masses binds it by roughly 0.049 eV. No positive state was found to be stable in the gap.", "Counting from the valence-band top, the study from r²SCAN+rVV10's energies, in the same gap, has (0/−1) shallow, about 0.049 eV from the valence-band top by a hydrogen-like model.", "At a charge of −1, it has 2 In at 2.11 Å and 2 Ag at 2.20 Å, where Se had 2 In at 2.60 Å and 2 Ag at 2.64 Å.", "In HSE06 some of the charge is in a band at a charge of 0, so that state is left out.", "These further numbers aren't settled. A state at a charge of 0 isn't counted, since some of the charge is in a band. If it is counted, then by HSE06's own states, at 0 and −1, (0/−1) lies 0.02 eV above the valence-band top. The energy of so spread a hole depends on the cell. At its one k-point, the perfect crystal's highest filled level lies 0.17 eV below the valence-band top, and the hole gains up to 0.09 eV by exchange with itself."], "on_the_method": {"known_error": "Only two deep acceptors' levels were checked, which were 0.06 and 0.13 eV deeper than measured."}}, "run_times": {"this_property": ["Our DFT code, r²SCAN single point, 2 runs (8 atoms): 10 s (36 k-points) and 22 s (180 k-points) on 4 vCPUs (AMD EPYC).", "Our DFT code, r²SCAN single point with band energies (8 atoms, 96 k-points, bands at 180 k-points): 14 s on 16 vCPUs (AMD EPYC).", "Our DFT code, r²SCAN single point with band energies, 3 runs (8 atoms, 96 k-points): from 13 s (bands at 6 k-points) to 16 s (bands at 15 k-points) on 4 vCPUs (AMD EPYC), summing to 43 s.", "Our DFT code, HSE06 single point with band energies (8 atoms, 75 k-points, bands at 1 k-point): 2.5 min on 16 vCPUs (AMD EPYC).", "Our DFT code, HSE06 single point (8 atoms, 75 k-points): 1.9 min on 16 vCPUs (AMD EPYC).", "Our DFT code, r²SCAN single point with band energies (8 atoms, 75 k-points, bands at 4 k-points): 13 s on 4 vCPUs (AMD EPYC).", "Our DFT code, r²SCAN DFPT permittivity and Born charges with their ground state (8 atoms, 32 k-points): 1.9 min on 16 vCPUs (AMD EPYC).", "Our DFT code, r²SCAN DFPT Γ-point phonons with their ground state (8 atoms, 32 k-points): 12 min on 16 vCPUs (AMD EPYC).", "pydefect, finite-size charge corrections, 11 runs: 2 to 3 s each on 4 vCPUs, summing to 23 s.", "Its runs, timed or not, include those on the perfect crystal, and the semilocal search for the defect's structures."]}}